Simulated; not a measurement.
{"formula": "Y3Ru4Ge13", "space_group": "Pm-3n", "property": "dilute substitutional solute", "of": {"solute": "Sr"}, "method": {"name": "r²SCAN supercell, relaxed in a fixed cell and corrected for its strain", "program": "dft", "known_error": "In pure non-magnetic metals, plain r²SCAN missed 22 measured heats of solution by 0.13 eV on average and up to 0.5, 32 changes of volume by 0.6 Å³ and up to 3.8, with transition metals' the worst, and 18 bindings with a vacancy by 0.07 eV and up to 0.2, and all three heats at saturation were 0.3 to 0.7 eV too high; no compound was checked."}, "notes": ["One atom of Sr took the place of one of Ge or Y or Ru in a supercell of 80 atoms that repeats every 12.7 Å, and the atoms were relaxed in the fixed cell. Each of four unlike sites was calculated.", "An element's sites are numbered in the order in which the structure lists them."], "values": {"heat_of_solution_from_its_element_eV": null, "heat_of_solution_at_saturation_eV": null, "change_of_volume_Å3_per_solute_atom": null}, "structure": {"cell": {"a": 8.995}, "sites": [["Y", "6c", 0.25, 0, 0.5], ["Ru", "8e", 0.25, 0.25, 0.25], ["Ge", "2a", 0, 0, 0], ["Ge", "24k", 0, 0.1462, 0.297]], "relaxed_in": "r²SCAN", "starting_structure": "a calculated one from the Materials Project"}, "ground_state": {"method": "r²SCAN", "program": "dft", "energy_above_hull_meV_per_atom": 62, "magnetic_order": "none"}, "notes_on_the_results": {"notes": ["With the Sr on Ge1, a check fails. Of the 59 atoms over 5.0 Å away, it moves 2 by more than the 0.5 Å that is allowed. The largest such move is Ge's 1.41 Å, so the supercell may be too small for it, or the crystal unstable. The crystal itself has a lower form, into which the defect lets it relax. With the atom put back, the supercell of 80 atoms relaxes to 11 meV per atom under the crystal, or 0.89 eV in all. There Ge has moved furthest, by 1.39 Å, and to within 0.1 Å the space group is P1. So the numbers below are only as calculated, and none counts as a value.", "Its heat of solution on Ge1 is −3.90 eV, counted from fcc Sr (space group Fm-3m, ferromagnetic in r²SCAN, unlike the real metal; the moments lower that metal by about 8 meV per Sr atom), so dissolving it gives off heat. By these energies the host lies above a mixture of other phases, and so can't grow in equilibrium. The conditions that those would set stand in for its growth, with a chemical potential, counted from the element at 0 K, of 0.00 eV for Ge. The heat would be −1.25 eV on Ge2, −0.81 eV on Y and 1.59 eV on Ru. At saturation the heat on Ge1 is −2.18 eV, with chemical potentials, counted from the elements at 0 K, of −1.72 eV for Sr and 0.00 eV for Ge, in equilibrium with elemental Ge and solid SrGe₂ from the Materials Project. With little or no cost even then, it may dissolve far beyond the dilute limit, or form a compound that isn't listed. The host lies 62 meV per atom above its competing phases of other formulas, and is taken as level with them for the chemical potentials, which is a convention: setting them by the host and some of those phases could move a heat by many times that much.", "With the Sr on Ge1, relaxing moves the nearest atoms: 12 Ge by 0.27 to 0.43 Å outwards. The Sr ends 0.08 Å off the site, and as nearest neighbours has 12 Ge at 3.27 to 3.39 Å and 6 Ru at 3.81 to 3.89 Å. By the cell's stress and the host's bulk modulus, each atom of Sr would swell the crystal by 1.5 Å³, or 8% of a mean atom's volume. The solute is set against the supercell relaxed without it, which lies 0.89 eV under the undistorted crystal. This state has no moments, and no run started with one on the solute.", "With the Sr on Ge2, a check fails. Of the 52 atoms over 5.2 Å away, it moves 3 by more than the 0.5 Å that is allowed. The largest such move is Ge's 1.39 Å, so the supercell may be too small for it, or the crystal unstable. The crystal itself has a lower form, into which the defect lets it relax. With the atom put back, the supercell of 80 atoms relaxes to 18 meV per atom under the crystal, or 1.44 eV in all. There Ge has moved furthest, by 1.39 Å, and to within 0.1 Å the space group is Cm. With the Sr on Y, a check fails. The crystal itself has a lower form, into which the defect lets it relax. With the atom put back, the supercell of 80 atoms relaxes to 4 meV per atom under the crystal, or 0.35 eV in all. There Ge has moved furthest, by 0.32 Å, and to within 0.1 Å the space group is I-42m. In a metal, so small a gain may come from the sampling of k-points. With the Sr on Ru, a check fails. Of the 50 atoms over 5.5 Å away, it moves 2 by more than the 0.5 Å that is allowed. The largest such move is Ge's 1.40 Å, so the supercell may be too small for it, or the crystal unstable. The crystal itself has a lower form, into which the defect lets it relax. With the atom put back, the supercell of 80 atoms relaxes to 19 meV per atom under the crystal, or 1.54 eV in all. There Ge has moved furthest, by 1.43 Å, and to within 0.1 Å the space group is P1. That bears only on a much dearer site's figure.", "No site between the atoms was calculated. Each cell was relaxed again after the Sr had been pushed 0.3 Å off its place, so that no symmetry could hold it. That lowered the cell's energy by 1.42 eV for the lone Sr on Ge1 and 2.81 eV for the lone Sr on Ru, and the results above are for those forms. A lower form may still have been missed. Zero-point motion and the entropy of vibrations are left out."]}, "run_times": {"this_property": ["Choice of a supercell: 2 s on 16 vCPUs (AMD EPYC).", "r²SCAN single point, 20 runs: from 26 s (40 atoms, 250 k-points) to 22 min (80 atoms, 5×5×5 k-mesh) on 16 vCPUs, summing to 1.7 h.", "r²SCAN relaxation in a fixed cell, 14 runs (80 atoms, 16 k-points): from 31 s (5 steps) to 13 min (16 steps) on 16 vCPUs, summing to 57 min.", "Together these used 42 vCPU-hours.", "Its runs, timed or not, include those on the perfect crystal, but not any shared ones behind its elements' energies and its competing phases."]}}